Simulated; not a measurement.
{"formula": "Sr2MgBiSb", "space_group": "Cmc2_1", "property": "point defect", "of": {"defect": "C on Sb's site"}, "method": {"name": "HSE06 supercell at one k-point, with the atoms held where r²SCAN+rVV10 left them after a search in PBEsol, and corrected for its size", "program": "VASP 6.6.1, with our DFT code for the band gap and the permittivities, and pydefect 0.10.1 for the correction"}, "notes": ["Charges from +1 to −1 were calculated, in a supercell of 50 atoms whose images lie 12.2 Å apart. There, at one mean-value k-point, away from Γ, VASP relaxed ten defect structures with PBEsol, and then, with r²SCAN+rVV10, the best at each charge that the defect held. A relaxation stops, often at its first step in the second functional, once it is predicted to gain under 4 meV more in the first or 8 meV in the second, and that gain is counted. One that runs out of steps may have up to 50 meV left. The size correction (after Kumagai and Oba) uses a static permittivity of 14.9 to 15.8 by axis.", "Only the nearest neighbours are listed, so longer bonds may be left out.", "The remaining notes are on the crystal's structure and ground state.", "Without spin–orbit coupling, the gap in r²SCAN+rVV10 of a compound of Pb, Bi or Po can be far wider than the real one, as it is in PbTe and Bi₂Te₃.", "With spin–orbit coupling a gap in r²SCAN+rVV10 is usually too narrow, so it needn't be nearer the real one than the gap without."], "structure": {"cell": {"a": 4.822, "b": 18.128, "c": 7.845}, "sites": [["Sr", "4a", 0, 0.0262, 0], ["Sr", "4a", 0, 0.1993, 0.3149], ["Mg", "4a", 0, 0.4051, 0.1557], ["Bi", "4a", 0, 0.173, 0.7501], ["Sb", "4a", 0, 0.4371, 0.7875]], "relaxed_in": "r²SCAN+rVV10", "starting_structure": "a calculated one from the Open Quantum Materials Database"}, "values": {"host_band_gap_eV": 1.18, "stable_charges": [0, -1], "transition_levels": [{"charges": "0/-1", "above_valence_band_eV": 0.51, "below_conduction_band_eV": 0.67}]}, "ground_state": {"method": "r²SCAN+rVV10", "program": "our DFT code", "energy_above_hull_meV_per_atom": 0, "magnetic_order": "none"}, "notes_on_the_results": {"notes": ["VASP then ran HSE06 on three of the defect's structures and on the perfect cell, with the atoms held. Those are the states that were stable in r²SCAN or might become so, and the hybrid hasn't tested any other charge. The valence-band top is the perfect cell's highest level, moved by r²SCAN's step from its k-point to the true top, and the gap of 1.2 eV is HSE06's by our DFT code. These values leave out spin–orbit coupling, which narrows the ground state's gap by 0.34 eV.", "As the Fermi level rises through the gap, the defect's charge goes from 0 to −1. (0/−1) lies 0.51 eV above the valence-band top and 0.67 eV below the conduction-band bottom. No positive state was found to be stable in the gap.", "Counting from the valence-band top, the study from r²SCAN+rVV10's energies, in the same gap, has (0/−1) at 0.49 eV.", "At a charge of −1, it has 2 Mg at 2.16 to 2.21 Å and 4 Sr at 2.79 to 3.08 Å, where Sb had 2 Mg at 2.95 to 3.04 Å and 6 Sr at 3.35 to 3.46 Å (of which 2 Sr are now 4.13 to 4.20 Å away), and lies 0.7 Å off the site, and one Mg atom has moved 1.3 Å towards the defect's site. At a charge of 0, with one unpaired electron and 74% of the atoms' spin on one C, it has 2 Mg at 2.25 Å and 4 Sr at 2.79 to 3.33 Å, where Sb had 2 Mg at 2.95 to 3.04 Å and 6 Sr at 3.35 to 3.46 Å (of which 2 Sr are now 4.07 to 4.16 Å away), and lies 0.7 Å off the site, and one Mg atom has moved 0.8 Å towards the defect's site."], "on_the_method": {"known_error": "Only two deep acceptors' levels were checked, which were 0.06 and 0.13 eV deeper than measured."}}, "run_times": {"this_property": ["Our DFT code, r²SCAN single point, 2 runs (10 atoms): 14 s (36 k-points) and 28 s (144 k-points) on 4 vCPUs (AMD EPYC).", "Our DFT code, r²SCAN single point with band energies, 2 runs (10 atoms, 36 k-points): 17 s (bands at 17 k-points) and 34 s (bands at 62 k-points) on 4 vCPUs (AMD EPYC).", "Our DFT code, HSE06 single point with band energies (10 atoms, 48 k-points, bands at 1 k-point): 2.0 min on 16 vCPUs (AMD EPYC).", "Our DFT code, r²SCAN single point with band energies (10 atoms, 48 k-points, bands at 4 k-points): 8 s on 4 vCPUs (AMD EPYC).", "Our DFT code, r²SCAN DFPT Γ-point phonons, permittivity and Born charges with their ground state (10 atoms, 80 k-points, 270-point k-mesh for the density and further k-points of its own for the field's response): 1.7 min on 16 vCPUs (AMD EPYC).", "pydefect, finite-size charge corrections, 18 runs: 2 to 3 s each on 4 vCPUs, summing to 40 s.", "Its runs, timed or not, include those on the perfect crystal, and the semilocal search for the defect's structures."]}}